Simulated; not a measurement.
{"formula": "Yb2P2O7", "space_group": "C2/m", "property": "effective masses", "method": {"name": "r²SCAN without spin–orbit coupling or phonons, as the bare bands' conductivity masses, averaged over each edge's carriers at 300 K", "program": "The DFT code and BoltzTraP2 26.3.1"}, "notes": ["A carrier's mass is the harmonic mean over directions.", "The distance to the next band is the least at one k-point, among the states within 0.1 eV of the edge.", "Spin–orbit coupling on its heavy atoms can change the masses markedly.", "Values are capped at 50 mₑ. A heavier mass is only rough, and the interpolation's noise can make it far too light.", "r²SCAN puts ytterbium's filled 4f states too high, so the holes here may be theirs where a real crystal's aren't.", "The remaining notes are on the crystal's structure and ground state.", "r²SCAN binds trivalent Yb too weakly, by about 0.6 eV for each Yb atom beyond its usual error, and divalent YbCl₂ by 0.4, in our tests against measurement.", "r²SCAN puts ytterbium's filled 4f states too high, so the real gap may be much wider than r²SCAN's.", "With spin–orbit coupling a gap in r²SCAN is usually too narrow, so it needn't be nearer the real one than the gap without."], "caution": "Some of these results are doubtful; see the notes after them.", "structure": {"cell": {"a": 6.892, "b": 9.234, "c": 4.688, "beta": 100.58}, "sites": [["Yb", "4g", 0, 0.3072, 0], ["P", "4i", 0.2135, 0, 0.413], ["O", "2c", 0, 0, 0.5], ["O", "4i", 0.3594, 0, 0.698], ["O", "8j", 0.2261, 0.1372, 0.236]], "relaxed_in": "r²SCAN", "starting_structure": "a calculated one from the Alexandria database"}, "values": {"electron_mass_mₑ": 0.67, "electron_masses_by_direction_mₑ": {"at 16° from a": 0.62, "along b": 0.69, "at 16° from the normal to the ab plane": 0.73}, "electron_density_of_states_mass_mₑ": 0.7, "effective_density_of_conduction_states_at_300_K_per_cm3": 1.5e+19, "conduction_bottom_at": "Γ", "distance_to_the_next_conduction_band_eV": 1.83, "hole_mass_mₑ": "over 50", "hole_masses_by_direction_mₑ": {"along b": "over 50", "along [101]": "over 50", "at 22° from [10−1]": "over 50"}, "hole_density_of_states_mass_mₑ": "over 50", "valence_top_at": "Γ", "distance_to_the_next_valence_band_eV": 0.0}, "ground_state": {"method": "r²SCAN", "program": "dft", "energy_above_hull_meV_per_atom": 122, "magnetic_order": "none"}, "notes_on_the_results": {"notes": ["Holes, whose edge lies at Γ: 120 mₑ along b, 150 along [101] and 280 at 22° from [10−1], with a harmonic mean of 160. Their density-of-states mass, with all bands and valleys, is 74 mₑ. Two bands meet at the edge, to within 5 meV.", "The gap of these bands, 0.16 eV, is well under HSE06's, 2.37, so their edges may be other states than the real ones, or have other shapes.", "The remaining notes are on the crystal's structure and ground state.", "Spin–orbit coupling takes the ground state's density of states at the Fermi level from 0.00 to 1.54 per eV per atom."], "on_the_method": {"known_error": "We have no test on bands as narrow as its holes', whose masses depend strongly on the functional, and whose real carriers often hop as small polarons."}}, "run_times": {"this_property": ["r²SCAN single point with band energies, 5 runs (11 atoms, 196 k-points): from 6 s (bands at 110 k-points) to 21 s (bands at 169 k-points) on 16 vCPUs, summing to 55 s.", "BoltzTraP2, band interpolation and Boltzmann transport (11 atoms, 15 bands, 356 irreducible k-points): 11 s on 4 vCPUs (Intel Xeon).", "Together these used 15 vCPU-minutes."]}}